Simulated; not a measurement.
{"material": "amorphous SiO₂/largely crystalline HfO₂ with an oxide layer of 75% La and 25% Dy", "family": "dipole layers between amorphous silica and largely crystalline hafnia", "design": {"dopant": "La", "codopant": "Dy", "share": 25}, "added_cations_1e14_per_cm2": {"Dy": 1.81, "La": 5.44}, "method": "Learned potentials made this structure. NEP89 quenched the two films, and PET-MAD relaxed them, and then, with every mass set to 25 u, melted the middle of the stack at 5000 K, held it at 3200 K for 4.5 ps, cooled it to 1400 K in 9 ps and then to 100 K, and relaxed it. r²SCAN in our DFT code at 500 eV (PAW, Γ point, dipole correction) then relaxed it for up to 12 steps, towards 0.12 eV/Å. Atoms tagged 0 stayed where the potentials put them, and those tagged 2 moved as one body. The undoped stacks' and crystalline oxides' values were calculated beforehand in our DFT code, with the same PAW files. A threshold shift is the vacuum step of a blank, which is the same stack with a layer of HfO₂, less this stack's. The learned potential is poor for open 4f shells, so it melted Y in place of Dy, and only the DFT relaxation tells the two apart. There Dy is trivalent, with its 4f electrons held in the core, so their levels are left out of the gap.", "check_against_measurements": "This method missed its check: for six elements, differences between mean shifts were 0.32 V off, where 0.25 was allowed and predicting no change gives 0.44. That supports a large change's direction, and not its size. The other quantities are unchecked. Measured with Dy alone, in other stacks: about −0.25 V from a 1 nm cap, of which an unknown share reached the interface (Van Elshocht et al., Journal of Vacuum Science and Technology B 27, 209, 2009).", "limits": "There is no silicon channel, gate metal or fixed charge, and the layer was put at the interface by hand. The potentials have no explicit long-range electrostatics. PET-MAD's energies favour large dipoles more than r²SCAN's do, so it probably exaggerates differences between layers. The slab's free faces can set its gap. The melt's height is fixed by an assumed volume for each oxide, which the added thickness mostly repeats.", "note": "This is one small glass. Its step scatters from glass to glass by 0.6 to 1.2 V, depending on the layer, so only the mean of many is a prediction. A state's shares are as our DFT code divides it among the atoms, and another division would give other shares.", "caution": "Some of these results are doubtful; see the notes after them.", "zero_of_the_shifts": "The blank only adds HfO₂ to HfO₂, which should shift nothing, yet its vacuum step lies 0.26 ± 0.05 V from that of the stack with no layer, for an unknown cause. So the zero of these shifts is unsure by about that much, and those from the blank were mostly more negative than the measured ones.", "threshold_shift_of_all_cells_V": {"mean": -0.62, "standard_error": 0.06, "cells": 127, "mean_from_the_stack_with_no_layer": -0.359}, "r2SCAN": {"vacuum_step_hafnia_less_silica_eV": -0.847, "slab_gap_eV": 4.169, "highest_filled_state_shares": {"O": 0.95, "Si": 0.0, "Hf": 0.03, "La": 0.02, "Dy": 0.0}, "lowest_empty_state_shares": {"O": 0.41, "Si": 0.0, "Hf": 0.58, "La": 0.0, "Dy": 0.0}, "threshold_shift_V": -1.097, "largest_force_left_eV_per_angstrom": 0.092, "dopants": {"Dy": {"effective_coordination_number": 5.28, "oxygen_bond_angstrom": 2.265, "share_of_its_oxygens_on_Si": 0.5, "share_of_its_oxygens_on_Hf": 0.6}, "La": {"effective_coordination_number": 5.32, "oxygen_bond_angstrom": 2.42, "share_of_its_oxygens_on_Si": 0.38, "share_of_its_oxygens_on_Hf": 0.62}}, "Si_O_Si_bridges": 41, "oxygens_on_one_Si": 14, "O_O_bonds": 0}, "structure_from_the_learned_potentials": {"cell_angstrom": [10.5, 10.5, 30.0], "elements": "O O O O O Si Si O Si Si Si Si O O O O O O Si O O O Si O Si Si O Si Si O O O O O O Si O O O O Si O O O O Si Si Si O O O Si Si Si O O O O O O O Si O O O Si O O Si Si O O Hf Hf O Hf Hf O Hf O O O O O Hf O O O O Hf O O Hf Hf Hf Hf Hf O Hf O O Hf Hf O O O O O O O O Hf O O Hf O Hf O O O O O Hf O O Hf O O O O O Hf O O O O Hf O Hf O O O Hf O La O O La O O O O Dy O O O La Dy La La O O La O", "tags": "11100010101011010011110001001100010111001110101101010011110111000111000021212112221112111112212111112221211122222222222121111112212221112112122211111111111111111111", "positions_angstrom": [[9.024, 10.049, 14.48], [2.099, 5.972, 11.079], [1.184, 6.766, 16.503], [3.056, 2.138, 5.511], [9.836, 2.84, 7.804], [6.588, 8.017, 8.761], [10.404, 6.824, 17.515], [6.633, 6.939, 7.557], [2.682, 8.248, 9.5], [5.746, 5.693, 7.069], [5.63, 3.471, 11.497], [9.728, 3.36, 6.25], [7.357, 0.623, 10.116], [2.6, 7.094, 13.393], [7.892, 8.933, 8.606], [0.989, 9.458, 14.797], [4.562, 0.267, 6.679], [6.863, 2.815, 7.744], [6.332, 6.406, 11.517], [0.496, 0.103, 12.528], [6.344, 9.671, 15.193], [6.457, 7.324, 10.193], [1.737, 2.535, 6.345], [1.404, 1.349, 7.421], [3.181, 6.99, 6.924], [0.777, 6.422, 10.151], [0.522, 5.616, 8.753], [4.098, 9.515, 7.545], [10.369, 9.503, 13.678], [7.642, 6.805, 12.426], [2.936, 9.624, 8.697], [5.341, 8.984, 8.434], [10.031, 4.957, 6.375], [9.068, 1.629, 11.837], [1.696, 6.51, 6.523], [10.208, 0.632, 11.214], [3.353, 8.243, 10.963], [4.823, 6.533, 12.118], [3.284, 7.019, 8.559], [5.412, 4.876, 8.43], [7.408, 0.027, 14.348], [0.514, 1.45, 10.024], [6.495, 4.822, 11.251], [1.871, 3.975, 7.113], [1.742, 3.077, 17.046], [6.883, 3.196, 6.149], [9.282, 6.69, 12.496], [2.292, 3.114, 15.535], [3.531, 8.483, 6.422], [3.086, 1.79, 15.065], [0.426, 2.668, 5.389], [3.232, 6.928, 11.933], [5.512, 3.273, 8.544], [0.095, 1.511, 8.377], [1.097, 7.962, 9.696], [9.785, 5.552, 13.522], [9.908, 6.368, 11.013], [9.948, 8.11, 12.98], [6.562, 4.777, 6.02], [7.169, 10.441, 12.715], [9.484, 9.825, 10.597], [8.484, 10.187, 9.361], [9.449, 0.382, 8.279], [4.343, 6.039, 6.344], [8.344, 2.953, 5.542], [7.49, 1.129, 11.673], [5.363, 2.788, 10.044], [4.285, 3.534, 12.313], [0.892, 5.282, 7.215], [4.426, 1.811, 6.302], [4.299, 2.592, 7.725], [5.72, 2.302, 5.454], [7.441, 1.829, 24.181], [0.396, 1.547, 20.644], [2.188, 0.685, 24.6], [0.398, 8.711, 20.395], [3.941, 1.836, 24.18], [7.456, 5.446, 19.437], [7.592, 0.116, 20.035], [2.185, 5.939, 24.608], [0.438, 3.089, 22.602], [9.188, 8.378, 24.55], [3.607, 0.082, 12.991], [9.827, 1.928, 16.382], [3.955, 3.541, 19.946], [5.693, 0.685, 24.604], [3.792, 8.376, 19.394], [6.786, 4.076, 16.207], [2.406, 4.69, 20.972], [7.562, 3.452, 20.323], [8.937, 1.744, 20.631], [0.436, 5.614, 22.794], [3.936, 7.089, 24.178], [2.622, 7.934, 17.777], [9.189, 9.746, 23.071], [3.74, 6.712, 20.657], [7.531, 7.039, 20.692], [6.315, 6.454, 17.194], [0.437, 5.363, 20.455], [9.638, 7.011, 20.626], [9.186, 5.937, 24.611], [0.438, 1.832, 24.181], [5.69, 9.75, 23.075], [3.147, 1.737, 20.099], [5.688, 5.941, 24.607], [2.055, 9.853, 20.963], [9.62, 4.631, 16.27], [0.586, 3.234, 19.637], [7.441, 0.364, 22.783], [5.688, 3.127, 24.555], [9.189, 3.124, 24.563], [2.188, 9.752, 23.072], [2.185, 8.38, 24.544], [0.437, 8.34, 22.591], [7.439, 7.086, 24.18], [0.437, 0.367, 22.785], [9.188, 4.496, 23.088], [7.448, 3.086, 22.602], [5.684, 8.381, 24.55], [7.326, 8.552, 19.522], [3.939, 8.341, 22.592], [5.7, 10.11, 20.943], [10.373, 3.344, 17.681], [2.271, 9.689, 17.14], [7.396, 1.546, 14.881], [7.877, 5.258, 17.414], [7.946, 0.094, 18.039], [7.443, 8.336, 22.594], [3.937, 5.613, 22.795], [1.679, 7.078, 20.439], [3.942, 0.367, 22.788], [5.688, 4.501, 23.086], [2.19, 3.126, 24.555], [6.528, 1.834, 19.684], [1.107, 3.401, 14.372], [9.226, 4.462, 21.079], [0.436, 7.088, 24.177], [8.357, 3.374, 18.365], [4.034, 10.422, 19.898], [9.187, 0.68, 24.601], [9.242, 9.712, 21.021], [7.44, 5.613, 22.794], [2.185, 4.499, 23.084], [3.94, 3.089, 22.598], [8.968, 3.265, 14.565], [3.717, 5.674, 18.939], [5.617, 6.825, 21.084], [2.727, 1.933, 12.693], [0.401, 8.152, 18.372], [3.096, 4.553, 15.398], [0.348, 0.249, 19.196], [6.7, 2.432, 12.154], [4.628, 5.184, 16.901], [4.72, 3.355, 18.123], [3.974, 7.59, 16.45], [0.018, 5.484, 18.465], [3.481, 9.715, 14.969], [1.34, 5.741, 14.533], [10.362, 10.273, 16.953], [6.422, 1.898, 17.264], [5.631, 4.079, 20.927], [4.948, 0.035, 18.145], [6.328, 8.67, 17.394], [8.914, 7.11, 17.024]]}, "structure_after_r2SCAN": {"cell_angstrom": [10.5, 10.5, 30.0], "elements": "O O O O O Si Si O Si Si Si Si O O O O O O Si O O O Si O Si Si O Si Si O O O O O O Si O O O O Si O O O O Si Si Si O O O Si Si Si O O O O O O O Si O O O Si O O Si Si O O Hf Hf O Hf Hf O Hf O O O O O Hf O O O O Hf O O Hf Hf Hf Hf Hf O Hf O O Hf Hf O O O O O O O O Hf O O Hf O Hf O O O O O Hf O O Hf O O O O O Hf O O O O Hf O Hf O O O Hf O La O O La O O O O Dy O O O La Dy La La O O La O", "tags": "11100010101011010011110001001100010111001110101101010011110111000111000021212112221112111112212111112221211122222222222121111112212221112112122211111111111111111111", "positions_angstrom": [[9.189, 10.052, 14.42], [2.132, 5.977, 11.055], [1.611, 6.882, 16.444], [3.056, 2.138, 5.511], [9.836, 2.84, 7.804], [6.588, 8.017, 8.761], [10.781, 7.008, 17.372], [6.633, 6.939, 7.557], [2.695, 8.247, 9.505], [5.746, 5.693, 7.069], [5.692, 3.491, 11.493], [9.728, 3.36, 6.25], [7.389, 0.64, 10.1], [2.684, 7.086, 13.382], [7.892, 8.933, 8.606], [1.175, 9.472, 14.727], [4.562, 0.267, 6.679], [6.863, 2.815, 7.744], [6.407, 6.412, 11.52], [0.599, 0.092, 12.464], [6.524, 9.662, 15.147], [6.503, 7.319, 10.187], [1.737, 2.535, 6.345], [1.404, 1.349, 7.421], [3.181, 6.99, 6.924], [0.802, 6.428, 10.145], [0.522, 5.616, 8.753], [4.098, 9.515, 7.545], [10.524, 9.49, 13.636], [7.719, 6.822, 12.427], [2.936, 9.624, 8.697], [5.341, 8.984, 8.434], [10.031, 4.957, 6.375], [9.131, 1.627, 11.82], [1.696, 6.51, 6.523], [10.255, 0.616, 11.192], [3.396, 8.225, 10.944], [4.894, 6.544, 12.108], [3.284, 7.019, 8.559], [5.412, 4.876, 8.43], [7.581, 0.014, 14.29], [0.543, 1.451, 10.0], [6.576, 4.828, 11.236], [1.871, 3.975, 7.113], [2.04, 2.83, 16.846], [6.883, 3.196, 6.149], [9.366, 6.705, 12.472], [2.617, 3.058, 15.353], [3.531, 8.483, 6.422], [3.42, 1.758, 14.831], [0.426, 2.668, 5.389], [3.29, 6.912, 11.919], [5.512, 3.273, 8.544], [0.095, 1.511, 8.377], [1.111, 7.969, 9.691], [9.916, 5.556, 13.451], [9.917, 6.372, 10.965], [10.076, 8.114, 12.921], [6.562, 4.777, 6.02], [7.272, 10.408, 12.67], [9.513, 9.82, 10.582], [8.495, 10.178, 9.362], [9.449, 0.382, 8.279], [4.343, 6.039, 6.344], [8.344, 2.953, 5.542], [7.548, 1.129, 11.66], [5.38, 2.798, 10.045], [4.354, 3.582, 12.308], [0.892, 5.282, 7.215], [4.426, 1.811, 6.302], [4.299, 2.592, 7.725], [5.72, 2.302, 5.454], [7.987, 2.004, 24.018], [0.936, 1.789, 20.481], [2.734, 0.861, 24.438], [0.897, 8.91, 20.225], [4.486, 2.011, 24.018], [7.948, 5.651, 19.241], [8.097, 0.264, 19.898], [2.731, 6.114, 24.446], [0.983, 3.264, 22.439], [9.734, 8.554, 24.387], [3.711, -0.031, 12.806], [9.986, 2.076, 16.29], [4.503, 3.731, 19.807], [6.238, 0.861, 24.441], [4.406, 8.539, 19.219], [7.471, 4.135, 15.898], [2.914, 4.913, 20.832], [8.084, 3.621, 20.166], [9.472, 1.93, 20.463], [0.981, 5.79, 22.631], [4.481, 7.264, 24.016], [2.976, 8.054, 17.767], [9.734, 9.922, 22.909], [4.307, 6.923, 20.521], [8.093, 7.172, 20.548], [6.713, 6.487, 16.915], [0.955, 5.539, 20.257], [10.2, 7.196, 20.547], [9.731, 6.112, 24.448], [0.983, 2.007, 24.019], [6.235, 9.926, 22.913], [3.626, 1.938, 19.986], [6.233, 6.117, 24.445], [2.624, 9.949, 20.799], [10.208, 4.776, 16.061], [1.092, 3.459, 19.438], [7.986, 0.539, 22.62], [6.233, 3.303, 24.393], [9.734, 3.299, 24.401], [2.733, 9.928, 22.909], [2.73, 8.556, 24.381], [0.983, 8.516, 22.428], [7.984, 7.262, 24.018], [0.983, 0.543, 22.623], [9.733, 4.672, 22.926], [7.993, 3.262, 22.44], [6.23, 8.557, 24.387], [7.839, 8.674, 19.384], [4.484, 8.516, 22.429], [6.217, 10.267, 20.797], [10.767, 3.485, 17.497], [2.683, 9.778, 17.036], [7.575, 1.544, 14.764], [8.33, 5.423, 17.2], [8.409, 0.216, 17.918], [7.988, 8.511, 22.431], [4.483, 5.789, 22.632], [2.215, 7.275, 19.906], [4.487, 0.542, 22.625], [6.234, 4.677, 22.923], [2.735, 3.302, 24.393], [7.037, 1.993, 19.589], [1.428, 3.355, 14.196], [9.742, 4.66, 20.911], [0.982, 7.264, 24.015], [8.795, 3.556, 18.208], [4.524, 10.611, 19.791], [9.732, 0.856, 24.439], [9.746, 9.88, 20.868], [7.986, 5.788, 22.632], [2.731, 4.675, 22.922], [4.485, 3.264, 22.436], [9.15, 3.323, 14.439], [4.3, 5.774, 18.867], [6.164, 6.986, 20.957], [2.862, 1.847, 12.512], [0.675, 8.369, 18.204], [3.327, 4.547, 15.373], [0.87, 0.42, 19.098], [6.748, 2.426, 12.125], [4.92, 5.344, 16.761], [5.226, 3.519, 17.969], [4.321, 7.614, 16.443], [0.319, 5.665, 18.325], [3.758, 9.672, 14.82], [1.467, 5.673, 14.55], [10.76, 10.475, 16.838], [6.941, 2.019, 17.138], [6.174, 4.264, 20.782], [5.414, 0.249, 18.051], [6.598, 8.725, 17.372], [9.32, 7.234, 16.771]]}, "notes_on_the_results": {"known_limit": "Where our DFT code holds a lanthanide's 4f shell in the core, it uses pslibrary's PAW files with an added f projector. That projector was set by agreement with VASP, so a repeat in VASP isn't wholly independent. "}, "run_times": ["melt and quench of 2 cells with the learned potential PET-MAD, 64 runs (164 atoms): 2,838 to 6,521 s each on 4 vCPUs (AMD EPYC, Intel Xeon).", "r²SCAN relaxation in our DFT code, 127 runs (164 atoms): 148 to 838 s each on 16 vCPUs (AMD EPYC, Intel Xeon).", "HSE06 single point in our DFT code, 4 runs (164 atoms): 502 to 893 s each on 16 vCPUs (AMD EPYC, Intel Xeon)."]}